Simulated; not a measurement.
{"formula": "Na2AgScF6", "space_group": "R3", "property": "effective masses", "method": {"name": "r²SCAN without spin–orbit coupling or phonons, as the bare bands' conductivity masses, averaged over each edge's carriers at 300 K", "program": "The DFT code and BoltzTraP2 26.3.1", "known_error": "We have no test on bands as narrow as its holes', whose masses depend strongly on the functional, and whose real carriers often hop as small polarons, while in our tests the electrons' masses of 12 semiconductors were 8% off HSE06's."}, "notes": ["A carrier's mass is the harmonic mean over directions.", "The distance to the next band is the least at one k-point, among the states within 0.1 eV of the edge.", "Coordinates of k are in the reciprocal axes of the conventional cell.", "The remaining notes are on the crystal's structure and ground state.", "r²SCAN puts Cu's and Ag's filled d levels too high, so such a compound's gap is typically 1 to 2 eV too narrow, and can close."], "structure": {"cell": {"a": 5.717, "c": 15.007}, "sites": [["Na", "3a", 0, 0, 0], ["Na", "3a", 0, 0, 0.4879], ["Ag", "3a", 0, 0, 0.2122], ["Sc", "3a", 0, 0, 0.6958], ["F", "9b", 0.0155, 0.7357, 0.608], ["F", "9b", 0.0151, 0.3728, 0.4279]], "relaxed_in": "r²SCAN", "starting_structure": "a calculated one from the Alexandria database"}, "values": {"electron_mass_mₑ": 0.67, "electron_masses_by_direction_mₑ": {"in the ab plane": 0.67, "along c": 0.68}, "electron_density_of_states_mass_mₑ": 0.66, "effective_density_of_conduction_states_at_300_K_per_cm3": 1.4e+19, "conduction_bottom_at": "Γ", "distance_to_the_next_conduction_band_eV": 1.54, "hole_mass_mₑ": 31, "hole_masses_by_direction_mₑ": {"in the ab plane": 35, "along c": 25}, "hole_density_of_states_mass_mₑ": 34, "effective_density_of_valence_states_at_300_K_per_cm3": 4.9e+21, "valence_top_at": "zone-boundary point k = (0.5, 0, 0.5)", "distance_to_the_next_valence_band_eV": 0.0}, "ground_state": {"method": "r²SCAN", "program": "dft", "energy_above_hull_meV_per_atom": 23, "magnetic_order": "none"}, "run_times": {"this_property": ["r²SCAN single point with band energies, 3 runs (10 atoms, 4×4×4 k-mesh): from 16 s (bands at 135 k-points) to 22 s (bands at 104 k-points) on 4 vCPUs (Intel Xeon), summing to 60 s.", "r²SCAN single point with band energies, 2 runs (10 atoms, 4×4×4 k-mesh, bands at 320 k-points): 11 to 18 s each on 16 vCPUs (Intel Xeon).", "BoltzTraP2, band interpolation and Boltzmann transport (10 atoms, 3 bands, 259 irreducible k-points): 4 s on 4 vCPUs (AMD EPYC).", "Together these used 12 vCPU-minutes."]}}